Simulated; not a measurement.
{"formula": "FeCoGe4", "space_group": "Cmmm", "property": "relaxed structure and formation energy", "method": {"name": "r²SCAN", "program": "dft", "known_error": "On magnetic metals in our tests, it missed measured formation enthalpies by 0.08 eV per atom and volumes by 2% on average. Its competing phases and elements may have used one too. Put on one zero, their energies agreed within 0.13 meV per atom in nine of ten, but about one magnetic run in fifty ended in another state."}, "notes": ["A learned potential took the relaxation's first steps, and DFT finished it. No distortion of lower symmetry was looked for, except any that an order of spins or orbitals brings, so the crystal may be unstable against one.", "The hull is built from a list of measured and predicted phases of these elements, in the same method. Most of those were relaxed by a learned potential and then loosely by DFT, which in a few left the potential's cell as it was.", "In our tests the cohesive energies of 22 transition metals missed by 0.4 eV per atom on average, and a compound carries its elements' errors in proportion.", "The states at the Fermi level are averaged over about 0.1 eV.", "A label such as Ge1 counts that element's sites, in the structure's order.", "The formation energy is relative to ferromagnetic bcc Fe, ferromagnetic fcc Co (lower in r²SCAN than its usual form) and diamond Ge.", "Our list of phases has no other structure of this formula, so none was compared.", "r²SCAN puts the magnetic metals Cr, Fe and Co too low in energy beside many of their compounds, so one that has been made can seem unstable, most of all where that element is among its competing phases. In our tests, the formation energies of CoSb, Co₂P, Zr₂Co, HfCo₂, FeGe, FeSi and Cr₃Si lay about 0.1 to 0.2 eV per atom above measured ones, but those of Pt's alloys with Cr or Fe (CrPt₃, FePt, FePt₃ and Fe₃Pt) lay about as far below.", "r²SCAN can give a metal moments that are too large, or that the real one lacks, and can choose the wrong order."], "structure": {"cell": {"a": 8.13, "b": 8.111, "c": 3.019}, "sites": [["Fe", "2a", 0, 0, 0], ["Co", "2c", 0.5, 0, 0.5], ["Ge", "4g", 0.2818, 0, 0], ["Ge", "4j", 0, 0.2167, 0.5]], "relaxed_in": "r²SCAN", "before_relaxation": {"source": "a calculated one from the Alexandria database", "space_group": "Cmmm", "cell": {"a": 8.165, "b": 8.177, "c": 3.046}, "sites": [["Fe", "2a", 0, 0, 0], ["Co", "2c", 0.5, 0, 0.5], ["Ge", "4g", 0.2833, 0, 0], ["Ge", "4j", 0, 0.2179, 0.5]]}}, "values": {"formation_energy_eV_per_atom": 0.114, "energy_above_hull_meV_per_atom": 191, "cohesive_energy_eV_per_atom": 4.04, "band_gap_eV": 0.0, "states_at_fermi_level_per_eV_per_atom": 0.2, "unenhanced_sommerfeld_coefficient_mJ_per_K2_per_mol_of_atoms": 0.48, "density_g_per_cm3": 6.76, "volume_Å3_per_atom": 16.59, "magnetic_order": "ferromagnetic", "kind_of_order_is_decided_in_this_method": true, "net_moment_μB_per_formula_unit": 1.0, "dimensions_of_bonding": 3, "is_polar": false, "nearest_neighbours_Å": {"Fe–Ge": 2.29, "Co–Ge": 2.3}, "neighbours": {"Fe": "6 Ge (2 at 2.29 and 4 at 2.32 Å) [octahedron, angles 81 to 99°]", "Co": "6 Ge (2 at 2.30 and 4 at 2.33 Å) [octahedron, angles 81 to 99°]", "Ge1": "1 Fe at 2.29 Å and 2 Co at 2.33 Å", "Ge2": "1 Co at 2.30 Å and 2 Fe at 2.32 Å"}, "shortest_distances_of_other_pairs_Å": {"Fe–Fe": 3.02, "Co–Co": 3.02, "Ge–Ge": 3.02}, "lowest_mixture_of_other_formulas": [{"formula": "Ge", "share_of_atoms": 0.556}, {"formula": "Co2FeGe", "space_group": "Fm-3m", "share_of_atoms": 0.333, "formation_energy_eV_per_atom": -0.205, "structure_is_from": "the Materials Project"}, {"formula": "Fe3Ge", "space_group": "Pm-3m", "share_of_atoms": 0.111, "formation_energy_eV_per_atom": -0.075, "structure_is_from": "the Materials Project"}], "energy_above_that_mixture_meV_per_atom": 191}, "notes_on_the_results": {"notes": ["Its electrons could fill whole bands, but these overlap the next by at least 1.57 eV."]}, "run_times": {"relaxation_and_ground_state": ["The learned potential PET-OMat, first guess at the structure, which DFT may not use (6 atoms): 9 s on 4 vCPUs (Intel Xeon).", "r²SCAN single point, 25 runs: from 7 s (6 atoms, 400 k-points, spin-polarised, light settings) to 7.8 min (24 atoms, 128 k-points, spin-polarised, light settings) on 4 vCPUs, summing to 30 min.", "r²SCAN single point, 4 runs (spin-polarised): from 9 s (12 atoms, 224 k-points, light settings) to 28 s (24 atoms, 216 k-points) on 16 vCPUs, summing to 62 s.", "r²SCAN relaxation, 7 runs (spin-polarised): from 22 s (6 atoms, 324 k-points, 7 steps) to 2.4 min (24 atoms, 96 k-points, 5 steps) on 4 vCPUs, summing to 8.8 min.", "r²SCAN single point with band energies, 3 runs (6 atoms, 864 k-points, spin-polarised): from 42 s (bands at 21 k-points) to 53 s (bands at 326 k-points) on 4 vCPUs (Intel Xeon), summing to 2.3 min.", "Together these used 3.0 vCPU-hours."]}}